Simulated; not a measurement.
{"material": "amorphous Ge₃₁Te₅₀Se₁₉", "nominal_atomic_percent": {"Ge": 31.0, "Se": 19.0, "Te": 50.0}, "how_its_cells_were_made": "A learned potential (a NEP) cooled 6 melts of about 100 atoms (starting temperature 1200 K) at 0.7 K/ps, under 0.3 GPa, and another, PET-MAD, annealed them. VASP, in r²SCAN+rVV10 without spin, then relaxed each glass's atoms and volume at 0 K. The melts were cooled under a load, which was chosen to bring six trial glasses near their measured densities. So fast a quench leaves more disorder than a real glass has, and the composition may really crystallise or unmix.", "cell": "Number 3 of 6. One cell's values scatter about the glass's.", "atoms_in_the_cell": {"Ge": 31, "Se": 19, "Te": 50}, "structure": {"method": "A learned potential's quench, last relaxed in r²SCAN+rVV10 by our DFT code.", "cubic_cell_side_angstrom": 14.894, "positions_angstrom": {"Ge": [[1.08, 1.96, 4.42], [2.16, 8.34, 4.45], [12.95, 11.18, 0.59], [10.33, 4.94, 2.69], [9.05, 10.07, 6.99], [2.73, 11.83, 14.12], [6.73, 7.43, 8.42], [13.95, 13.9, 3.04], [13.48, 5.25, 0.73], [13.2, 1.86, 7.02], [0.23, 10.55, 1.67], [9.6, 9.67, 9.31], [9.79, 3.09, 6.24], [7.35, 2.82, 3.82], [10.22, 5.6, 13.95], [13.76, 3.87, 8.45], [1.55, 6.71, 0.6], [3.55, 1.49, 4.59], [5.96, 5.07, 7.83], [9.05, 10.73, 0.51], [7.78, 12.96, 8.68], [1.4, 10.66, 10.2], [13.67, 1.14, 10.59], [8.22, 14.21, 14.63], [6.77, 1.32, 12.51], [10.66, 12.46, 2.88], [12.93, 9.64, 7.11], [2.39, 4.29, 6.75], [1.67, 7.66, 8.71], [4.85, 8.52, 2.16], [14.33, 13.01, 12.35]], "Se": [[8.95, 12.43, 6.67], [11.73, 2.22, 5.15], [0.77, 4.37, 1.0], [0.91, 4.28, 4.89], [7.84, 1.72, 5.89], [11.14, 9.76, 1.33], [12.41, 13.49, 1.18], [0.26, 0.7, 6.26], [6.91, 9.11, 6.67], [13.07, 3.44, 10.73], [0.56, 8.62, 10.86], [3.63, 10.1, 3.44], [9.8, 12.53, 14.02], [8.94, 1.31, 13.51], [0.03, 12.62, 10.07], [9.37, 6.51, 1.14], [12.77, 14.83, 12.43], [1.65, 9.78, 14.76], [1.16, 4.55, 8.79]], "Te": [[12.09, 10.23, 9.52], [14.61, 8.64, 3.26], [11.85, 3.6, 14.44], [7.87, 8.85, 13.94], [13.75, 7.56, 14.36], [0.86, 5.15, 12.18], [6.84, 5.29, 4.42], [3.65, 11.26, 11.56], [4.51, 14.04, 4.12], [5.14, 8.89, 14.39], [4.82, 8.06, 10.19], [8.45, 14.34, 2.34], [6.62, 1.88, 9.96], [14.48, 1.48, 2.36], [9.48, 5.63, 5.17], [11.57, 7.3, 12.55], [4.88, 2.87, 2.79], [12.76, 5.54, 3.21], [4.96, 5.3, 10.39], [3.92, 2.18, 7.04], [12.35, 13.27, 5.0], [3.1, 6.22, 13.37], [2.1, 10.34, 7.68], [8.82, 0.42, 9.22], [12.49, 14.83, 8.61], [8.05, 5.32, 12.53], [1.15, 13.87, 14.1], [1.39, 1.16, 10.64], [4.61, 14.79, 1.39], [9.07, 7.18, 9.61], [14.37, 7.47, 6.89], [14.64, 11.53, 6.43], [6.08, 13.76, 13.07], [12.99, 10.88, 12.93], [10.97, 9.31, 5.39], [9.49, 2.49, 2.33], [10.24, 3.59, 8.68], [8.06, 11.26, 10.65], [12.09, 5.77, 7.86], [6.74, 4.56, 14.87], [3.9, 6.37, 6.57], [4.98, 2.88, 13.6], [4.08, 13.76, 10.18], [3.32, 6.47, 2.68], [5.3, 12.98, 7.88], [1.28, 12.55, 2.94], [7.63, 11.24, 2.72], [4.87, 12.04, 0.74], [1.2, 2.55, 13.0], [7.31, 8.45, 3.02]]}}, "density": {"method": "The volume that VASP's r²SCAN+rVV10 gave after the learned potential's quench.", "known_error": "It was about 4% under the measured density in 32 chalcogenide glasses and films.", "g_per_cm3": 5.09}, "thermal_conductivity": {"method": "Calculated by the harmonic theory of Allen and Feldman, in r²SCAN+rVV10 without spin, by our plane-wave PAW DFT code. That relaxed the cell's atoms again at its volume, to 0.003 eV/Å, and found its force constants by perturbation theory, at 300 eV and Γ. They were interpolated to 4×4×4 wavevectors. The long-ranged forces of the Born charges are left out in this cell, where the filled and empty levels at that k-point, which may be a defect's, lie within 0.5 eV, and the levels there are smeared by 0.05 eV. A mode's diffusivity sums its couplings to the others by the heat flux, and we gave that sum's delta function a Gaussian's standard deviation of 0.32 meV, which is four spacings of the lower half of the modes. The modes have Bose–Einstein statistics, and the structure is frozen at every temperature. Anharmonicity, the long free paths of sound waves, any electrons' heat and a film's interfaces are left out.", "known_error": "It usually reads low, and it failed its check on changes. For about 35 chalcogenide glasses and films at room temperature, it gave a median of about 0.75 of the measured value, and 0.6 to 1.15 for eight in ten. Most bulk selenides read about 0.7, as did Ge₂Sb₂Te₅, the best-measured film, while one laboratory's films and two Te-rich glasses mostly read high. It followed the changes among bulk Ge–Ga–Se glasses, but among like tellurides it did worse than assuming none. Other temperatures are unchecked, and many such glasses soften or crystallise below 600 K.", "at_300_k_w_per_m_k": 0.122, "along_x_y_and_z_at_300_k_w_per_m_k": [0.13, 0.128, 0.107], "by_temperature_w_per_m_k": {"100 K": 0.114, "150 K": 0.119, "200 K": 0.12, "250 K": 0.121, "300 K": 0.122, "400 K": 0.122, "500 K": 0.122, "600 K": 0.123}}, "run_times": ["r²SCAN+rVV10 relaxation, perturbation theory and Allen–Feldman sums in our DFT code (100 atoms): 2,701 s on 16 vCPUs (AMD EPYC)."]}